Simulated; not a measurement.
{"formula": "In2Ga4Al", "space_group": "Cmmm", "property": "electric field gradients and quadrupole couplings", "method": {"name": "r²SCAN", "program": "dft", "known_error": "In our tests on 74 crystals, 83 quadrupole couplings of various elements lay typically 10% from the measured ones, and within 25% four times in five, though small ones can be far off."}, "notes": ["The gradients are for atoms at rest. Vzz is the tensor's principal value of largest size. A coupling is the size of eQVzz/h, for the isotope's tabulated quadrupole moment Q (Stone, IAEA, INDC(NDS)-0833, 2021). A site's number counts its element's sites in the structure's order.", "Spin–orbit coupling is left out, which can move the gradients at and beside In. In our tests it moved some heavy elements' by next to nothing, and Bi's in Bi₂Se₃ by over half."], "caution": "Some of these results are doubtful; see the notes after them.", "values": {"sites": {"In": {"Vzz_1e21_V_per_m2": 4.16, "asymmetry": 0.59, "isotope": "115In", "quadrupole_coupling_size_MHz": 77.6, "highest_NQR_line_MHz": 12.6}, "Ga1": {"Vzz_1e21_V_per_m2": -1.62, "asymmetry": 0.29, "isotope": "69Ga", "quadrupole_coupling_size_MHz": 6.71, "highest_NQR_line_MHz": 3.4}, "Ga2": {"Vzz_1e21_V_per_m2": 0.55, "asymmetry": 0.21, "isotope": "69Ga", "quadrupole_coupling_size_MHz": 2.26, "highest_NQR_line_MHz": 1.14}, "Al": {"Vzz_1e21_V_per_m2": -0.23, "asymmetry": 0.99, "isotope": "27Al", "quadrupole_coupling_size_MHz": 0.799, "highest_NQR_line_MHz": 0.212}}}, "structure": {"cell": {"a": 3.088, "b": 30.169, "c": 3.022}, "sites": [["In", "4i", 0, 0.2021, 0], ["Ga", "4i", 0, 0.0602, 0], ["Ga", "4j", 0, 0.3758, 0.5], ["Al", "2c", 0.5, 0, 0.5]], "relaxed_in": "r²SCAN", "starting_structure": "a calculated one from the Alexandria database"}, "ground_state": {"method": "r²SCAN", "program": "dft", "energy_above_hull_meV_per_atom": 109, "magnetic_order": "none"}, "notes_on_the_results": {"notes": ["At Al, a coarser mesh of k-points changes the gradient by 22%.", "By Löwdin's projections, Al's p orbital along the axis of Vzz holds 0.61 electrons, and the two across it 0.62 each on average. These counts move charge from anions to cations, so they compare only between sites with like neighbours, and to about 0.03 electron. In our tests an imbalance of under 0.2 electron followed the gradient poorly.", "At In, Ga1 and Ga2, a coarser mesh of k-points may change the gradient by up to a quarter, or by 0.04 × 10²¹ V/m² where it is small.", "Where the asymmetry is near 1, Vzz's sign and axis say little."]}, "run_times": {"this_property": ["r²SCAN single point with electric field gradients, 2 runs (7 atoms): 12 s (1,386 k-points) and 17 s (2,880 k-points) on 16 vCPUs (AMD EPYC).", "r²SCAN single point (7 atoms, 640 k-points): 25 s on 4 vCPUs (AMD EPYC).", "Together these used 9.4 vCPU-minutes."]}}